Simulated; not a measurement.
{"material": "amorphous Zn₂₈Ga₂₇In₂₃Sn₂₂ oxide", "family": "amorphous oxide semiconductors", "design": {"base": "Sn", "second": "Zn", "second_percent": 28, "third": "In", "third_percent": 23, "fourth": "Ga", "fourth_percent": 27}, "nominal_atomic_percent": {"Ga": 10.93, "In": 9.31, "O": 59.51, "Sn": 8.91, "Zn": 11.34}, "method": "One cell of this glass, which learned potentials quenched from the melt and DFT then relaxed. One cell's values scatter about the glass's. Springs kept the hot anions from pairing. So fast a quench leaves more disorder than a real glass has, and the composition may really crystallise or unmix. VASP then calculated the cells in r²SCAN+rVV10 at one k-point, without spin. A learned potential proposes how the ions follow a strain or a field, and directions in which it slides are pinned. That can leave one cell's modulus a fifth too high. The moduli are Voigt's averages, an upper bound. Neighbours are counted within 1.32 times the cation's usual distance to its three nearest anions, and their means are over the cations. The mean bond length averages each kind of bond's median. The formation energy is from the elements' crystals and molecules, with no correction. The electrons' responses are plain r²SCAN's. The spectrum is of independent electrons on a finer mesh, with the empty bands raised by HSE06's shift. Tauc's line is fitted where α is 30,000 to 200,000 per cm, and no gap is given where it ends well below the cells' lowest transitions. The index is at 633 nm, from ε∞ in a finite field, with that spectrum's dispersion.", "check_against_measurements": {"summary": "Against measurements on dense films and bulk glasses of oxides and oxynitrides, this method's mean error, and its root-mean-square error in a change, were: density 1% low and 5% (45 cases); Young's modulus 18% low and 21% (29 cases); index 1% high and 3% (34 cases); dielectric constant κ 3% low and 37% (76 cases); Tauc gap 13% low and 23% (31 cases, and 1 with no value). Over amorphous materials of all sorts, they were 1% high and 2% for 50 bond lengths, and 1% high and 13% for 53 coordination numbers. No formation energy or thermal conductivity was compared.", "properties": {"density": {"bar": "met", "least_change_taken_as_resolved": "12%"}, "Young's modulus": {"bar": "missed, with an error in a change of 21% (23% among films), against a bar of 11% and 64% for predicting no change", "least_change_taken_as_resolved": "26%"}, "refractive index": {"bar": "missed, with an error in a change of 4.1% among films, against a bar of 3.5% and 19% for predicting no change", "least_change_taken_as_resolved": "7%"}, "dielectric constant κ": {"bar": "missed, with an error in a change of 37% (45% among films), against a bar of 15% and 90% for predicting no change", "least_change_taken_as_resolved": "57%"}, "mean bond length": {"bar": "missed, with an error in a change of 2.7% among films, against a bar of 2% and 22% for predicting no change", "least_change_taken_as_resolved": "4%"}, "mean coordination number": {"bar": "missed, with an error in a change of 13% (15% among films), against a bar of 10% and 69% for predicting no change", "least_change_taken_as_resolved": "17%"}}}, "atoms_in_the_cell": {"Ga": 11, "In": 9, "O": 59, "Sn": 9, "Zn": 11}, "density_g_per_cm3": 5.895, "youngs_modulus_gpa": 110.231, "mean_coordination": 4.925, "mean_bond_length_angstrom": 2.019, "formation_energy_ev_per_atom": -1.771, "bulk_modulus_gpa": 98.641, "shear_modulus_gpa": 41.953, "failures": [], "structure_from_the_learned_potential": {"cubic_cell_side_angstrom": 10.876, "positions_angstrom": {"Ga": [[1.756, 9.235, 3.948], [7.546, 8.168, 0.439], [2.726, 6.462, 0.413], [9.26, 4.609, 5.056], [3.434, 0.685, 9.045], [4.626, 8.12, 2.248], [5.586, 0.438, 2.929], [3.145, 1.25, 4.475], [3.79, 1.697, 0.969], [0.63, 4.622, 7.568], [0.314, 7.675, 9.273]], "In": [[8.973, 10.788, 5.463], [8.744, 5.653, 2.266], [2.185, 9.807, 0.444], [7.95, 8.375, 7.536], [6.108, 10.639, 10.202], [6.459, 2.375, 5.392], [4.736, 7.816, 5.304], [5.549, 2.766, 8.856], [10.187, 9.227, 2.072]], "O": [[8.549, 7.736, 1.906], [1.233, 6.351, 10.207], [1.826, 0.304, 8.252], [10.68, 2.723, 0.416], [9.845, 1.553, 4.599], [4.676, 6.118, 6.473], [7.737, 6.326, 7.533], [8.085, 2.681, 1.104], [5.61, 1.048, 1.047], [1.253, 10.157, 2.424], [7.326, 6.71, 10.179], [6.096, 4.177, 10.246], [9.124, 6.323, 4.386], [6.588, 8.835, 5.708], [8.831, 3.813, 8.932], [5.114, 3.768, 4.521], [4.301, 3.386, 1.811], [7.089, 1.473, 3.514], [1.554, 2.289, 3.296], [1.176, 8.41, 5.59], [2.016, 1.048, 0.386], [3.067, 5.189, 3.993], [7.336, 0.753, 6.41], [10.538, 6.06, 8.203], [5.305, 3.609, 7.025], [2.63, 2.628, 5.669], [9.048, 9.376, 3.911], [1.85, 8.23, 8.366], [9.593, 5.495, 0.261], [5.727, 7.956, 0.707], [3.979, 9.231, 6.71], [3.844, 2.248, 9.986], [4.234, 6.057, 1.567], [4.968, 0.742, 5.027], [1.71, 5.077, 1.435], [7.08, 1.538, 9.538], [9.801, 0.499, 1.792], [2.302, 5.242, 7.095], [9.346, 8.072, 9.231], [9.582, 9.18, 6.577], [5.795, 9.495, 2.919], [9.97, 0.868, 9.348], [4.817, 0.943, 7.882], [5.726, 6.938, 3.623], [2.969, 8.111, 1.209], [10.769, 4.056, 5.974], [2.04, 10.768, 5.13], [6.474, 9.563, 8.373], [3.745, 0.82, 2.744], [7.666, 4.037, 5.667], [0.266, 9.08, 10.816], [0.969, 3.587, 9.071], [7.914, 9.886, 0.077], [0.51, 7.763, 3.221], [9.419, 3.897, 3.264], [3.988, 10.241, 10.206], [6.715, 5.054, 1.832], [3.339, 8.19, 3.772], [3.927, 6.255, 9.822]], "Sn": [[3.654, 4.341, 5.915], [5.094, 5.051, 3.052], [1.996, 9.657, 6.915], [0.457, 4.544, 10.811], [5.605, 5.975, 0.012], [8.778, 5.769, 9.178], [8.847, 2.281, 10.181], [8.91, 1.97, 2.795], [5.672, 10.462, 6.701]], "Zn": [[3.135, 6.68, 8.121], [0.647, 2.572, 4.987], [10.162, 7.904, 4.988], [6.487, 5.211, 6.683], [0.855, 1.666, 9.636], [7.319, 8.49, 3.699], [6.214, 3.046, 1.003], [2.489, 3.763, 2.609], [1.912, 6.561, 3.395], [0.754, 1.204, 1.921], [9.586, 9.989, 9.93]]}}, "structure_relaxed_by_dft": {"cubic_cell_side_angstrom": 10.848, "positions_angstrom": {"Ga": [[1.744, 9.193, 3.919], [7.568, 8.137, 0.394], [2.729, 6.457, 0.404], [9.232, 4.613, 5.055], [3.423, 0.688, 9.015], [4.631, 8.112, 2.23], [5.567, 0.428, 2.953], [3.104, 1.239, 4.446], [3.782, 1.684, 0.965], [0.634, 4.614, 7.565], [0.3, 7.664, 9.258]], "In": [[8.971, 10.761, 5.462], [8.733, 5.639, 2.26], [2.165, 9.792, 0.44], [7.934, 8.363, 7.514], [6.095, 10.589, 10.208], [6.437, 2.367, 5.395], [4.716, 7.803, 5.282], [5.549, 2.754, 8.824], [10.14, 9.21, 2.068]], "O": [[8.534, 7.709, 1.892], [1.224, 6.333, 10.194], [1.804, 0.315, 8.221], [10.653, 2.722, 0.455], [9.825, 1.551, 4.588], [4.648, 6.125, 6.473], [7.743, 6.31, 7.474], [8.068, 2.701, 1.107], [5.608, 1.034, 1.06], [1.234, 10.139, 2.404], [7.304, 6.679, 10.112], [6.086, 4.166, 10.213], [9.081, 6.329, 4.384], [6.577, 8.801, 5.708], [8.796, 3.776, 8.877], [5.087, 3.735, 4.501], [4.286, 3.377, 1.811], [7.073, 1.482, 3.514], [1.556, 2.263, 3.305], [1.192, 8.339, 5.572], [2.002, 1.057, 0.374], [3.068, 5.185, 3.995], [7.319, 0.74, 6.396], [10.507, 6.06, 8.18], [5.277, 3.61, 7.006], [2.616, 2.617, 5.668], [9.035, 9.346, 3.922], [1.845, 8.215, 8.352], [9.552, 5.467, 0.247], [5.735, 7.953, 0.684], [3.948, 9.214, 6.684], [3.843, 2.254, 9.958], [4.234, 6.043, 1.557], [4.946, 0.726, 4.996], [1.695, 5.089, 1.482], [7.063, 1.516, 9.527], [9.754, 0.498, 1.779], [2.301, 5.225, 7.094], [9.295, 8.063, 9.221], [9.606, 9.177, 6.604], [5.805, 9.459, 2.927], [9.953, 0.885, 9.3], [4.796, 0.955, 7.836], [5.726, 6.907, 3.627], [2.97, 8.108, 1.198], [10.729, 4.04, 5.98], [1.99, 10.734, 5.117], [6.447, 9.532, 8.367], [3.713, 0.775, 2.719], [7.628, 4.036, 5.643], [0.257, 9.054, 10.781], [0.979, 3.585, 9.077], [7.92, 9.878, 0.1], [0.492, 7.731, 3.18], [9.408, 3.899, 3.262], [3.975, 10.217, 10.188], [6.707, 5.05, 1.821], [3.337, 8.169, 3.743], [3.93, 6.244, 9.781]], "Sn": [[3.636, 4.333, 5.901], [5.092, 5.032, 3.044], [1.959, 9.626, 6.893], [0.457, 4.537, 10.817], [5.599, 5.962, 0.005], [8.75, 5.727, 9.127], [8.824, 2.274, 10.164], [8.886, 1.976, 2.791], [5.653, 10.426, 6.685]], "Zn": [[3.164, 6.685, 8.071], [0.645, 2.551, 5.004], [10.153, 7.877, 4.99], [6.454, 5.22, 6.656], [0.867, 1.67, 9.599], [7.326, 8.414, 3.693], [6.196, 3.027, 0.997], [2.48, 3.748, 2.631], [1.903, 6.532, 3.325], [0.739, 1.218, 1.906], [9.564, 9.986, 9.886]]}}, "run_times": ["melt and quench on the learned potential PET-MAD-S 1.6 (with VASP's single points, to correct its pressure), 6 runs (96 to 101 atoms): 3,617 to 6,179 s each on 16 vCPUs (AMD EPYC).", "r²SCAN+rVV10 relaxation in VASP, 6 runs (96 to 101 atoms): 864 to 4,588 s each on 16 vCPUs (AMD EPYC, Intel Xeon).", "r²SCAN response to a field in VASP, 4 runs (99 to 101 atoms): 2,918 to 3,913 s each on 16 vCPUs (AMD EPYC).", "r²SCAN+rVV10 force constants in VASP, 4 runs (99 to 101 atoms): 1,774 to 4,853 s each on 16 vCPUs (AMD EPYC, Intel Xeon).", "r²SCAN+rVV10 elastic constants in VASP, 6 runs (96 to 101 atoms): 2,206 to 4,125 s each on 16 vCPUs (AMD EPYC, Intel Xeon).", "HSE06 levels in VASP, 4 runs (99 to 101 atoms): 156 to 409 s each on 16 vCPUs (AMD EPYC, Intel Xeon).", "r²SCAN optical spectrum in VASP, 4 runs (99 to 101 atoms): 1,225 to 2,374 s each on 16 vCPUs (AMD EPYC, Intel Xeon)."]}